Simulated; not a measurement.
{"formula": "Mg4B6O13", "space_group": "I-43m", "property": "piezoelectric response", "method": {"name": "r²SCAN, from the Berry phases and stresses of strained cells, the Born charges and the vibrations at Γ, at 0 K", "program": "dft", "known_error": "In our tests of r²SCAN on three crystals like wurtzite, d₃₃ was 2 to 20% from the measured one, and a soft crystal's coefficients, or those whose electrons' and atoms' parts largely cancel, can be much further off."}, "notes": ["The coefficients are the independent ones of one domain, in Voigt's notation, with x along a and y in the plane of a and b. e is for a held strain, and d for a free crystal. Both change sign in the inverted crystal.", "The remaining notes are on the crystal's structure and ground state.", "The gap in r²SCAN is typically 20 to 30% too narrow, by our tests."], "structure": {"cell": {"a": 7.48}, "sites": [["Mg", "8c", 0.1552, 0.1552, 0.1552], ["B", "12d", 0.25, 0.5, 0], ["O", "2a", 0, 0, 0], ["O", "24g", 0.1408, 0.1408, 0.4164]], "relaxed_in": "r²SCAN", "starting_structure": "a guess, made by putting other elements into another crystal's structure, and relaxing or resizing it with learned potentials"}, "values": {"largest_longitudinal_e_C_per_m2": 0.14, "largest_longitudinal_d_pC_per_N": 0.7, "largest_shear_d_pC_per_N": 1.3, "size_of_hydrostatic_d_pC_per_N": 0.0, "largest_longitudinal_g_mV_m_per_N": 12.5, "largest_thickness_coupling_k2_percent": 0.1, "largest_shear_thickness_coupling_k2_percent": 0.3, "largest_clamped_film_e31f_C_per_m2": 0.14, "largest_harvesting_figure_GPa": 0.32, "e_C_per_m2": {"e14": 0.12}, "d_pC_per_N": {"d14": 1.3}, "elastic_constants_GPa": {"C11": 301, "C12": 125, "C44": 96.2}}, "ground_state": {"method": "r²SCAN", "program": "dft", "energy_above_hull_meV_per_atom": 19, "magnetic_order": "none"}, "notes_on_the_results": {"notes": ["The longitudinal e is largest in size along [111], at +0.14 C/m². Of that, −0.28 comes from the electrons with the atoms held, and +0.42 from the atoms' shifts, to which the vibration at 897 cm⁻¹ (51% B and 49% O, by kinetic energy) gives +0.47.", "A plate's most nearly longitudinal thickness vibration has a coupling k² of up to 0.1%, with the plate's normal along [111]. Along it, the static permittivity with the cell held is 6.7, and the stiffness against stretching is 312 GPa. A shear thickness vibration's k² is up to 0.3%, with the normal along [110]. Its motion is along (x, y, z) = (0.00, 0.00, 1.00), with an e of 0.12 C/m² in size and a stiffness at zero field of 96.2 GPa. The static permittivity along that normal is 6.7.", "In a film that its substrate holds in the plane, the transverse coefficient e₃₁,f, which is the charge on its faces for a stretch in the plane, is up to 0.14 C/m² in size, with the film's normal along (x, y, z) = (0.45, 0.45, 0.77). With that normal, e₃₁,f is −0.14 C/m² for a stretch along (x, y, z) = (0.71, −0.71, 0.00), against −0.07 for one across that. Of the −0.14, +0.27 comes from the electrons with the atoms held, and −0.41 from the atoms' shifts, to which the vibration at 897 cm⁻¹ (51% B and 49% O, by kinetic energy) gives −0.45. The harvesting figure e₃₁,f²/ε is up to 0.32 GPa, with the normal along (x, y, z) = (0.45, 0.45, 0.77), where the film's relative permittivity is 6.8.", "In size, the largest longitudinal d is 0.7 pC/N, along [111]. The largest voltage coefficient g of a plate with electrodes on its faces, which is d over the free crystal's permittivity, both along its normal, is 12.5 mV m/N, along [111]. The largest shear coefficient of any cut is 1.3 pC/N in size, with the field along [001], and the shear in the plane normal to the field. The crystal isn't polar, so an equal pressure on all sides gives no polarisation."]}, "run_times": {"this_property": ["r²SCAN DFPT Γ-point phonons, permittivity and Born charges with their ground state (23 atoms, 4×4×4 k-mesh, further k-points of its own for the field's response): 23 s on 16 vCPUs (Intel Xeon).", "r²SCAN single point with Berry-phase polarisation, 3 runs (23 atoms, 4×4×4 k-mesh): 14 to 21 s each on 4 vCPUs (Intel Xeon), summing to 56 s.", "Together these used 9.9 vCPU-minutes."]}}